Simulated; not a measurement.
{"film": "W", "face": "W(110)", "precursor": "W(C6H6)2", "co_reactants": ["HI", "H2"], "abbreviations": {"C6H6": "benzene, C6H6"}, "about": "A calculated cycle of thermal atomic layer deposition (ALD), in growth on one face of the film itself, so it says nothing of nucleation on another material. Its values are calculated, and use a measurement only where they say so. The precursor and the process may never have been tried, and volatility wasn't calculated. * marks an adsorbed species, (g) a gas and (s) a solid. Formulas show which atoms are joined, and no multiple bonds.", "caveat": "In rev-vdW-DF2's tests of this slab with Cl, CO and an adatom, a finer k-mesh than the energies' moved an energy of adsorption by up to 0.04 eV (2.1%), a wider cell (where the site was the same) by 0.010 eV (0.5%), and more held layers by 0.02 eV (0.8%), where the percentages are of those energies' mean size.", "series": ["Thermal ALD on W(110) with HI and then H2, in which the metal's precursor changes", "Thermal ALD on W(110) from W(C6H6)2, in which the co-reactant changes", "Thermal ALD from W(C6H6)2 and HI and then H2, in which the film or its face changes"], "conditions": "W(C6H6)2 at 10 Pa for 2 s, then HI at 100 Pa for 10 s, then H2 at 100 Pa for 10 s, each followed by 5 s in vacuum.", "method": {"slab": "The slab was cut from the crystal at rev-vdW-DF2's lattice (a = 3.172 Å), and is 6.7 Å thick, with its lowest 50% of atoms held.", "dft": "Plane-wave PAW DFT in our DFT code. Each adsorbed fragment and each step was calculated alone on a slab about 11 to 14 Å wide. Learned potentials proposed poses and paths, and rev-vdW-DF2 gave the structures and the adsorbates' harmonic vibrations. r²SCAN+rVV10, optB88-vdW and RPBE are single points on those. optB88-vdW is close kin to rev-vdW-DF2, so their agreement shows little. RPBE has no dispersion, and can leave a molecule unbound on those structures, which acts as a false barrier to its landing, so its kinetics means little for bulky precursors.", "network": "The steps were listed by rule: the loss of each ligand, the scissions of small fragments, chosen transfers of H and of ligands, and the ways to volatile products. A step outside that list may be faster. A metal complex or silane that any of our cycles doses is taken only in the pose in which it lands, even where a step makes it on the face. Some have a form that is lower by 0.2 to about 2 eV, so such a step can be far too slow. A larger ligand breaks down only by the one or two routes that a rough search with the learned potential PET-MAD found easiest, and takes H in one order. That choice matters: for one Ru precursor, adding other cycles' carbon fragments cut the growth 7 to 600 times, and the precursor's own deposition thousands of times.", "rates": "Harmonic transition-state theory, on the adsorbates' own modes less a saddle's lowest, with those under 50 cm⁻¹ raised to that, and ideal gases with their full entropy. There's no tunnelling, and equivalent paths count once. Diffusion and a molecule's landing in its adsorbed state are assumed to have no barrier. An atom joins or leaves a solid, with no barrier, as a bare adatom. On a flat face a lone one usually lies well above the solid, so the last ligand may leave more easily at a real step or island. A metal atom can also do so with one of the face's O, as at a kink, and in a further run with one halogen. Either can give etching, which may or may not be real. Where DFT's layers of a compound film's own elements, or of Al or Zn, gather into islands, atoms also pass straight between those and the solids, which can speed etching as well as growth, though a step's values are a lone adatom's. Other atoms first have to leave theirs.", "simulation": "Our own mean-field rate equations, with 15 sites a nm² and nothing fitted to measurements, ran from the clean face for up to 100 cycles. Residues can go on building up for thousands, so even a growth that isn't marked as still changing may later fall, or stop. By-products never return, one with a metal, Si or B but no C or H leaves no faster than its vapour pressure in that functional allows (where it isn't also a reactant, and the calculated solids and 100 Pa of O2 can make it up; RPBE's is often many powers of ten above the others', and can give false etching), and the face keeps its structure. In a cycle, residues stay on top and block the face, and a solid that their chemical potentials favour is only noted. The precursor was also run by itself, on the steps that all its cycles on this face share, and once more with its metal's carbides, nitrides, oxides and phosphides free to grow and one atomic layer of the film within reach. Any carbon of its own can also become graphite, with no barrier, in a third such run, and in no other. In those three its own O, and its N except on a nitride, are crowded as its other fragments are. No other solid has a surface of its own, so the model can miss the growth of an oxide that ends a real window. The cycles ended sooner only where they repeated exactly, or were very slow to integrate. Any others are marked as still changing if their deposit varied by over 5% plus 0.005 atoms a nm² in the last 30, unless they swing. A swing's mean can depend on the time steps. Bare foreign adatoms that are under 1e-20 a site name no solid, unless the face also holds islands of them, or bare carbon chains. A gas whose solids weren't calculated is assumed to have another halide's vapour pressure: WI3 takes WCl3's and WI4 takes WCl4's. In rev-vdW-DF2 at 300 °C, 37 pairs of one metal's like chlorides, bromides and iodides, of which at least one was under 100 Pa, differed by a mean 0.8 powers of ten (6% of the free energy of vaporisation), and Mo's and Rh's fluorides by up to 4.", "crowding": "A fragment's binding weakens as in DFT's layers of it, or of one with the same two or more atoms other than H, and steeply beyond the densest, which a small cell can make too sharp for a large ligand. Any other, and NH3, is raised by the layer's spreading pressure times its van der Waals footprint, and if it's volatile by at most its binding. Any attraction in DFT's layers is left out, unless single atoms gather into islands. A gas with a calculated vapour pressure counts as volatile above 1e-4 Pa, a sharp switch that can itself start or stop the growth. Only this cycle's own layers lend their curves, so another cycle on this face may crowd the same fragment differently. A molecule that may lie on top of the layer takes almost no room, so one that evaporates slowly can pile up past a layer. A metal complex's saddle is raised as its reactants are, and any other by the mean of its two sides. There are no hydrogen bonds between unlike species, so NH3 and H2O are hindered too much. In 5678 of our rev-vdW-DF2 calculations of a fragment or a saddle in a layer of another, made after this rule was chosen, the mean rise was 0.52 eV, and 0.80 eV by this rule, whose mean error was 0.50 eV (77% of the rises' mean size). 40% of those layers were of O, CO, Cl or F, and 75% on pure metals. A full layer can jam, since a step's products need their whole size in it, which can give a false lack of growth. Growth can be very sensitive to those sizes: making one residue 7% smaller cut one cycle's a hundredfold, and giving fragments that differ only in H their own sizes, in place of one, moved some onsets by over 200 K, in several functionals alike. The model also assumes that H crowds only H, that bare metal atoms crowd only each other, that a co-reactant's own O, N, halogen, Si, B, Al or Zn species crowd only each other (but for O beside a halide or oxide precursor), and that all the rest crowd each other. In DFT's layers those groups do crowd each other. The assumption stands in for a real layer's defects and for reactions on top of it, so the groups' amounts can add up to more than a real face holds. One further run has a single group. Where a layer was calculated in two cells, and its lone fragment binds more strongly in the wider one than in the narrower, that gain is left out, as is any smaller repulsion."}, "checks_against_measurements": ["This model missed our pass mark against published processes (70% of each outcome right, and temperatures within 50 K, better than guessing their median and 75% in order). So did an earlier version, whose cases guided its changes. It ran at its own doses, on flat faces, and is fitted to no case, but wasn't built blind to any. Growth counted, self-limited or not, at any temperature that the paper tried, unless one foreign solid stayed favoured. The figures are rev-vdW-DF2's. Its new cases are too few for a pass. Of 6 processes that grew the metal, it grew it in 3, but all of those are just old cases with one more dose. In 6 that grew an oxide or a nitride, it grew no metal, but nothing else either. For 7 precursors, its temperatures of decomposition were a mean 219 K from the published ones (42% of the absolute temperature; +162 K with its sign), or 120 K (23%; +40 K) if their carbon can become graphite, against 85 K for guessing their median. Many of the published ones are only upper bounds, and one is disputed. On the old cases, which are no test of the changes, it grew the metal in 19 of the 24 that did (RPBE in 4, and rev-vdW-DF2 in 2 if every adsorbate crowds every other), and wrongly in 3 of the 11 that didn't. It was off by 78 K (16%; +58 K) in 18 lowest reported temperatures of growth, against 47 K for guessing, and by 267 K (50%; +255 K) in 8 of decomposition, or 126 K (24%; +37 K) with graphite, against 86 K. Temperatures outside 50 to 650 °C count as those ends, and without graphite 9 of the 15 precursors didn't decompose below 650 °C. Most of the processes that grew the metal burn the ligands of Ru, Rh or Ir, and none confirms the model's growth from a chloride, or of a silicide or an aluminide.", "The model also missed our pass mark on published processes for Co, Cu, Ni, Pt, W and four nitrides, with no silicide or aluminide among them. They were listed beforehand, but the model was then changed after runs on closely related cycles, and a few weren't calculated. In rev-vdW-DF2 it grew the metal in 13 of 15 that did (7 if every adsorbate crowds every other, and 4 in RPBE), though two of those were only a Cu precursor's own decomposition. The count stayed at 13 until more of nitrogen's steps were added, which made it 14, but that came after these results had been seen, so the gain is no test. It grew the metal in just 2 of 12 more that had been set aside as poorer tests. It grew a conducting nitride in 2 of 10 that did, and only from 450 °C. Of 28 that gave an oxide, another nitride or nothing, it wrongly grew the conductor in 11 (4 with that crowding), and nothing in 14. With O₂ or O₃ as the only co-reactant, all 12 processes of Co, Cu, Ni and W really gave oxides, but it gave the metal in 7. It was off by a mean 122 K (23% of the absolute temperature; +89 K with its sign) in 11 lowest reported temperatures of growth, most of all on the nitrides, against 79 K for guessing their median. In 11 temperatures of decomposition, many only bounds and none on Cu or Ni, it was off by 264 K (51%; +264 K), or 135 K (26%; +84 K) with graphite, against 66 K. Those figures count as 650 °C the 2 that didn't grow below that, and the 7 that didn't decompose (1 with graphite).", "Against the tabulated enthalpies of 26 whole reactions of 12 precursors (halides, carbonyls and RuO₄), for each molecule of precursor, the mean absolute error was 1.57 eV (47% of the mean size) in rev-vdW-DF2, 1.59 (47%) in r²SCAN+rVV10, 1.94 (57%) in optB88-vdW and 1.76 (52%) in RPBE. Every one was too far uphill in every method, so the methods' spread doesn't show this error. VASP repeated three of them in all but RPBE, and was a further 0.05 to 0.36 eV uphill (2% to 13% of the error). In rev-vdW-DF2, 93 differences between them of over 0.3 eV (5.1 on average) were 15% off, and 95% had the right sign. So rev-vdW-DF2 missed our pass mark (0.5 eV and 15%). For 3 that burn two precursors' ligands, the mean absolute error was 5.53 eV (8.9% of the mean size) in rev-vdW-DF2, 4.46 (7.1%) in r²SCAN+rVV10, 5.67 (9.1%) in optB88-vdW and 4.88 (7.8%) in RPBE. So rev-vdW-DF2 missed our pass mark (the same).", "Against 15 barriers of small molecules on Ru, Rh, Ir and NiAl, derived from measurements (three are those of functionals that match molecular beams, one of them RPBE), the mean absolute error was 0.41 eV (46% of the mean size) in rev-vdW-DF2, 0.50 (55%) in r²SCAN+rVV10, 0.35 (39%) in optB88-vdW and 0.16 (18%) in RPBE. On average rev-vdW-DF2 put the 7 from the gas 0.56 eV (77%) too low, the 5 splittings on the surface 0.29 eV (31%) too low and the 3 recombinations 0.28 eV (22%) too high. In rev-vdW-DF2, 29 differences between them of over 0.2 eV (0.87 on average) were 58% off, and 86% had the right sign. So rev-vdW-DF2 missed our pass mark (0.2 eV and 25%, with differences under 50% off and 85% right in sign). RPBE met it. Trends between faces are barely tested. No measured case had a halogen, a precursor or a large ligand, or was on Mo or a silicide.", "Against 9 binding energies of H, O and small molecules on Ru, Rh and Ir, derived from measurements, the mean absolute error was 0.33 eV (29% of the mean size) in rev-vdW-DF2, 0.49 (43%) in r²SCAN+rVV10, 0.33 (29%) in optB88-vdW and 0.29 (25%) in RPBE. In rev-vdW-DF2, all of them were too strong. RPBE's error is mostly that of NH₃ and two alkanes, which it binds too weakly or not at all. In rev-vdW-DF2, 7 differences between them of over 0.2 eV (0.61 on average) were 25% off, and 100% had the right sign. So rev-vdW-DF2 missed our pass mark (0.2 eV and 25%, with differences under 50% off and 85% right in sign). Trends between faces are barely tested. No measured case had a halogen, a precursor or a large ligand, or was on Mo or a compound."], "this_network": {"fragments": 52, "steps": {"with a saddle": 59, "with no saddle on their lowest proposed path": 1, "with an estimated top": 2, "dropped, since a fragment of theirs falls apart by itself": 1}, "layers": 8}, "how_steps_are_given": "Each functional's list is the reaction energy and the barrier (electronic, in eV), and log10 of the rate constant per second at 200, 300 and 400 °C. All are for the bare face, and count from reactants that lie apart, so crowding changes them. A rate is the constant times each reactant's coverage, and a landing's is for one site at its dose's pressure. The bonds and the prefactor are rev-vdW-DF2's, and the prefactor goes with the electronic barrier at 300 °C. The lists of fastest steps rank only scissions, chosen transfers and desorption, and not additions or most other reverse steps, which may be faster.", "cycle": {"simulation": "rev-vdW-DF2's at 400 °C", "outcome": "no growth of W, with solid WC favoured", "route": "A closed route for one unit of film, which doesn't run at any useful rate. It's pieced together from the commonest steps in any of that simulation's cycles, with a preference for taking up a co-reactant and for ordinary by-products. On balance this route takes up no HI.", "net": {"reaction": "W(C6H6)2(g) + 6 H2(g) → W(s) + 6 C2H4(g)", "electronic energy, and free energy at 200, 300 and 400 °C with each gas at 1 bar, in eV": {"rev-vdW-DF2": [-1.09, -0.78, -0.88, -0.97], "r²SCAN+rVV10": [-1.42, -1.11, -1.21, -1.3], "optB88-vdW": [-1.27, -0.96, -1.06, -1.15], "RPBE": [-2.32, -2.01, -2.12, -2.2]}, "agreement": "The functionals agree on the sign at 300 °C, where they differ by up to 1.24 eV, or 94% of its mean size.", "by_other_methods": {"about": "Enthalpy at 298 K, partly from measurement. The gases and the solid's free atoms are in each method, in Gaussians, with rev-vdW-DF2's vibrations. The atoms condense by their elements' measured enthalpies of sublimation (CRC Handbook, 2000), and a compound forms from its elements in rev-vdW-DF2. It has no spin–orbit coupling, whose lowering of a heavy atom would put deposition further downhill. No rate or simulation uses it. Against the tabulated enthalpies of 12 reductions of gaseous halides and oxides by H₂, the mean absolute error was 0.46 eV (20% of the mean size) in ωB97M-V, 0.55 (23%) in ωB97M(2) and 0.35 (15%) in CCSD(T). So ωB97M-V missed our pass mark (0.5 eV and 15%). On the 26 reactions by which the slabs' methods were checked, the mean absolute error was 0.72 eV (21% of the mean size) in ωB97M-V, 0.85 (25%) in ωB97M(2) and 0.32 (9.4%) in CCSD(T). On the 3 that burn ligands, the mean absolute error was 1.68 eV (2.7% of the mean size) in ωB97M-V, 1.68 (2.7%) in ωB97M(2) and 0.32 (2.1%) in CCSD(T) (on the 1 that gave a value). No scored case had Rh or Ir.", "enthalpy_at_25_°C_eV": {"CCSD(T)": -0.84, "ωB97M-V": -1.42, "ωB97M(2)": -0.12}}}, "doses": [{"dose": "W(C6H6)2", "sum": "W(C6H6)2(g) → W(s) + 6 H2(g) + 6 C2*", "steps": [{"step": "W(C6H6)2(g) → W(C6H6)2*", "rev-vdW-DF2": [-1.89, 0.0, 3.6, 3.6, 3.6], "r²SCAN+rVV10": [-2.2, 0.0, 3.6, 3.6, 3.6], "optB88-vdW": [-1.69, 0.0, 3.6, 3.6, 3.6], "RPBE": [-0.03, 0.0, 1.2, 1.1, 1.2]}, {"step": "W(C6H6)2* → W(cyclo[CCHCHCHCHCH])(C6H6)* + H*", "rev-vdW-DF2": [-4.67, 0.62, 7.3, 8.2, 8.9], "r²SCAN+rVV10": [-5.17, 0.58, 7.7, 8.6, 9.2], "optB88-vdW": [-4.54, 0.68, 6.7, 7.7, 8.4], "RPBE": [-3.76, 0.66, 7.0, 7.9, 8.6], "bonds_at_the_saddle": "C–H 1.58 Å", "log10_prefactor": 13.7}, {"step": "W(cyclo[CCHCHCHCHCH])(C6H6)* → W(C6H6)* + cyclo[CCHCHCHCHCH]*", "rev-vdW-DF2": [0.29, 0.99, 2.4, 4.4, 5.8], "r²SCAN+rVV10": [0.24, 1.16, 0.7, 3.0, 4.6], "optB88-vdW": [0.33, 0.84, 4.1, 5.8, 7.0], "RPBE": [0.33, 0.49, 7.8, 8.9, 9.6], "bonds_at_the_saddle": "W–C 3.14 Å", "log10_prefactor": 13.2}, {"step": "W(C6H6)* → W* + C6H6*", "rev-vdW-DF2": [-0.04, 0.43, 8.0, 8.9, 9.5], "r²SCAN+rVV10": [-0.08, 0.52, 6.9, 8.0, 8.8], "optB88-vdW": [-0.1, 0.33, 9.0, 9.7, 10.2], "RPBE": [-0.19, 0.36, 8.7, 9.5, 10.0], "bonds_at_the_saddle": "W–C 3.37 Å", "log10_prefactor": 12.6}, {"step": "C6H6* → cyclo[CCHCHCHCHCH]* + H*", "rev-vdW-DF2": [-0.04, 0.84, 5.8, 7.1, 8.1], "r²SCAN+rVV10": [-0.09, 5.1, 6.5, 7.6], "optB88-vdW": [-0.04, 0.87, 5.5, 6.9, 7.9], "RPBE": [-0.03, 0.89, 5.3, 6.7, 7.7], "bonds_at_the_saddle": "C–H 1.68 Å", "log10_prefactor": 14.5}, {"step": "cyclo[CCHCHCHCHCH]* → CHCHCHCHCCH*", "times": "2", "rev-vdW-DF2": [-1.36, 0.68, 6.4, 7.5, 8.3], "r²SCAN+rVV10": [-1.63, 0.62, 7.0, 8.0, 8.8], "optB88-vdW": [-1.19, 0.76, 5.5, 6.8, 7.7], "RPBE": [-1.3, 0.73, 5.8, 7.0, 7.9], "bonds_at_the_saddle": "C–C 1.99 Å", "log10_prefactor": 13.5}, {"step": "CHCHCHCHCCH* → CHCCHCHCCH* + H*", "times": "2", "rev-vdW-DF2": [-1.1, 0.47, 8.9, 9.7, 10.2], "r²SCAN+rVV10": [-1.24, 0.48, 8.9, 9.7, 10.2], "optB88-vdW": [-1.13, 0.5, 8.7, 9.5, 10.0], "RPBE": [-1.23, 0.54, 8.2, 9.1, 9.8], "bonds_at_the_saddle": "C–H 1.46 Å", "log10_prefactor": 13.9}, {"step": "CHCCHCHCCH* → CHCCHCHC* + CH*", "times": "2", "rev-vdW-DF2": [-0.09, 1.0, 3.0, 4.8, 6.1], "r²SCAN+rVV10": [-0.24, 0.99, 3.1, 4.9, 6.2], "optB88-vdW": [-0.05, 1.05, 2.4, 4.3, 5.7], "RPBE": [-0.01, 1.13, 1.5, 3.6, 5.0], "bonds_at_the_saddle": "C–C 2.05 Å", "log10_prefactor": 13.6}, {"step": "CHCCHCHC* → CCHCHC* + CH*", "times": "2", "rev-vdW-DF2": [-0.34, 0.93, 4.2, 5.8, 7.0], "r²SCAN+rVV10": [-0.53, 0.94, 4.1, 5.8, 6.9], "optB88-vdW": [-0.33, 0.95, 4.0, 5.7, 6.9], "RPBE": [-0.42, 0.95, 4.0, 5.7, 6.9], "bonds_at_the_saddle": "C–C 2.03 Å", "log10_prefactor": 14.0}, {"step": "CCHCHC* → CCHCC* + H*", "times": "2", "rev-vdW-DF2": [-0.03, 0.98, 3.6, 5.2, 6.4], "r²SCAN+rVV10": [-0.11, 1.03, 3.1, 4.8, 6.0], "optB88-vdW": [0.05, 1.07, 2.7, 4.5, 5.7], "RPBE": [0.05, 1.08, 2.6, 4.4, 5.6], "bonds_at_the_saddle": "C–H 1.41 Å", "log10_prefactor": 13.9}, {"step": "CCHCC* → CHC* + C2*", "times": "2", "rev-vdW-DF2": [-1.31, 0.26, 10.4, 10.8, 11.1], "r²SCAN+rVV10": [-1.62, 0.16, 11.5, 11.7, 11.9], "optB88-vdW": [-1.29, 0.31, 9.8, 10.4, 10.7], "RPBE": [-1.33, 0.33, 9.7, 10.2, 10.6], "bonds_at_the_saddle": "C–C 1.80 Å", "log10_prefactor": 13.1}, {"step": "CHC* → C2* + H*", "times": "2", "rev-vdW-DF2": [-0.15, 1.0, 3.8, 5.5, 6.7], "r²SCAN+rVV10": [-0.28, 1.04, 3.5, 5.2, 6.4], "optB88-vdW": [-0.13, 1.04, 3.5, 5.2, 6.4], "RPBE": [-0.12, 1.08, 3.0, 4.9, 6.1], "bonds_at_the_saddle": "C–H 1.61 Å", "log10_prefactor": 14.3}, {"step": "CH* → C* + H*", "times": "4", "rev-vdW-DF2": [0.11, 1.28, 0.6, 2.8, 4.4], "r²SCAN+rVV10": [0.01, 1.27, 0.7, 2.9, 4.4], "optB88-vdW": [0.17, 1.33, 0.1, 2.3, 4.0], "RPBE": [0.25, 1.32, 0.2, 2.5, 4.1], "bonds_at_the_saddle": "C–H 1.58 Å", "log10_prefactor": 14.1}, {"step": "2 C* → C2*", "times": "2", "rev-vdW-DF2": [-0.17, 1.71, -4.8, -1.7, 0.5], "r²SCAN+rVV10": [-0.07, 1.87, -6.5, -3.1, -0.7], "optB88-vdW": [-0.24, 1.65, -4.1, -1.1, 1.0], "RPBE": [-0.37, 1.5, -2.5, 0.2, 2.2], "bonds_at_the_saddle": "C–C 2.04 Å", "log10_prefactor": 13.4}, {"step": "2 H* → H2*", "times": "6", "rev-vdW-DF2": [1.03, 1.07, 2.5, 4.6, 6.0], "r²SCAN+rVV10": [1.21, 1.23, 0.6, 3.0, 4.8], "optB88-vdW": [1.0, 1.05, 2.8, 4.7, 6.1], "RPBE": [1.01, 1.06, 2.7, 4.7, 6.1], "bonds_at_the_saddle": "H–H 1.05 Å", "log10_prefactor": 14.0}, {"step": "H2* → H2(g)", "times": "6", "rev-vdW-DF2": [0.43, 0.43, 10.3, 11.0, 11.5], "r²SCAN+rVV10": [0.58, 0.58, 8.8, 9.7, 10.4], "optB88-vdW": [0.37, 0.37, 11.0, 11.5, 11.9], "RPBE": [0.25, 0.25, 12.2, 12.6, 12.8], "log10_prefactor": 14.8}, {"step": "W* → W(s)", "reaction_energy_eV": {"rev-vdW-DF2": -1.3, "r²SCAN+rVV10": -1.36, "optB88-vdW": -1.22, "RPBE": -1.2}}]}, {"dose": "H2", "sum": "12 H2(g) + 6 C2* → 6 C2H4(g)", "steps": [{"step": "H2(g) → H2*", "times": "12", "rev-vdW-DF2": [-0.43, 0.0, 5.8, 5.7, 5.7], "r²SCAN+rVV10": [-0.58, 0.0, 5.8, 5.7, 5.7], "optB88-vdW": [-0.37, 0.0, 5.8, 5.7, 5.7], "RPBE": [-0.25, 0.0, 5.8, 5.7, 5.7]}, {"step": "H2* → 2 H*", "times": "12", "rev-vdW-DF2": [-1.03, 0.04, 13.0, 13.1, 13.0], "r²SCAN+rVV10": [-1.21, 0.02, 13.0, 13.1, 13.1], "optB88-vdW": [-1.0, 0.06, 12.9, 12.9, 12.9], "RPBE": [-1.01, 0.05, 13.0, 13.0, 13.0], "bonds_at_the_saddle": "H–H 1.05 Å", "log10_prefactor": 13.4}, {"step": "C2* + H* → CHC*", "times": "6", "rev-vdW-DF2": [0.15, 1.16, 1.2, 3.4, 4.9], "r²SCAN+rVV10": [0.28, 1.31, -0.4, 2.0, 3.7], "optB88-vdW": [0.13, 1.17, 1.1, 3.3, 4.8], "RPBE": [0.12, 1.2, 0.8, 3.0, 4.6], "bonds_at_the_saddle": "C–H 1.61 Å", "log10_prefactor": 13.6}, {"step": "CHC* + H* → C2H2*", "times": "6", "rev-vdW-DF2": [0.01, 1.15, 1.4, 3.6, 5.1], "r²SCAN+rVV10": [0.11, 1.32, -0.4, 2.1, 3.8], "optB88-vdW": [-0.02, 1.16, 1.4, 3.5, 5.0], "RPBE": [-0.02, 1.19, 1.0, 3.2, 4.8], "bonds_at_the_saddle": "C–H 1.66 Å", "log10_prefactor": 13.7}, {"step": "C2H2* + H* → CH2CH*", "times": "6", "rev-vdW-DF2": [1.31, 1.4, -2.4, 0.3, 2.2], "r²SCAN+rVV10": [1.52, 1.56, -4.1, -1.1, 1.0], "optB88-vdW": [1.26, 1.39, -2.2, 0.4, 2.3], "RPBE": [1.32, 1.41, -2.5, 0.2, 2.1], "bonds_at_the_saddle": "C–H 1.23 Å", "log10_prefactor": 12.6}, {"step": "CH2CH* + H* → C2H4*", "times": "6", "rev-vdW-DF2": [0.65, 0.96, 3.0, 4.8, 6.0], "r²SCAN+rVV10": [0.75, 1.08, 1.7, 3.7, 5.2], "optB88-vdW": [0.61, 0.95, 3.1, 4.8, 6.1], "RPBE": [0.62, 0.96, 2.9, 4.7, 6.0], "bonds_at_the_saddle": "C–H 1.65 Å", "log10_prefactor": 13.2}, {"step": "C2H4* → C2H4(g)", "times": "6", "rev-vdW-DF2": [1.88, 1.88, -3.1, 0.4, 2.8], "r²SCAN+rVV10": [2.23, 2.23, -6.9, -2.7, 0.2], "optB88-vdW": [1.7, 1.7, -1.3, 1.9, 4.1], "RPBE": [1.05, 1.05, 5.6, 7.6, 9.0], "log10_prefactor": 16.9}]}]}, "competing_reactions": {"fastest_steps_of_each_reactant_and_ligand": {"W(C6H6)2*": [{"step": "W(C6H6)2* → W(cyclo[CCHCHCHCHCH])(C6H6)* + H*", "values": "as above"}, {"step": "W(C6H6)2* → W(C6H6)* + C6H6*", "note": "Its top isn't a converged saddle, but is held where a learned potential's was.", "rev-vdW-DF2": [-4.34, 2.4, 4.0, 5.1], "r²SCAN+rVV10": [-4.84, 0.85, 3.0, 4.5, 5.5], "optB88-vdW": [-4.17, 0.89, 2.6, 4.1, 5.2], "RPBE": [-3.4, 0.77, 3.9, 5.2, 6.2], "log10_prefactor": 12.0}, {"step": "W(C6H6)2* → W(C6H6)2(g)", "rev-vdW-DF2": [1.89, 1.89, -4.3, -0.8, 1.7], "r²SCAN+rVV10": [2.2, 2.2, -7.7, -3.6, -0.7], "optB88-vdW": [1.69, 1.69, -2.2, 1.0, 3.2], "RPBE": [0.03, 0.03, 13.0, 13.1, 13.1], "log10_prefactor": 15.8}], "HI*": [{"step": "HI* → H* + I*", "rev-vdW-DF2": [-2.4, 0.02, 12.6, 12.6, 12.6], "r²SCAN+rVV10": [-2.66, 0.01, 12.7, 12.7, 12.7], "optB88-vdW": [-2.37, 0.03, 12.5, 12.5, 12.6], "RPBE": [-2.34, 0.05, 12.3, 12.4, 12.4], "bonds_at_the_saddle": "I–H 1.75 Å", "log10_prefactor": 12.8}, {"step": "HI* → HI(g)", "rev-vdW-DF2": [0.84, 0.84, 6.5, 8.0, 9.0], "r²SCAN+rVV10": [0.99, 0.99, 5.0, 6.7, 7.9], "optB88-vdW": [0.79, 0.79, 7.1, 8.4, 9.4], "RPBE": [0.26, 0.26, 12.8, 13.1, 13.1], "log10_prefactor": 15.4}], "H2*": [{"step": "H2* → 2 H*", "values": "as above"}, {"step": "H2* → H2(g)", "values": "as above"}], "C6H6*": [{"step": "C6H6* → cyclo[CCHCHCHCHCH]* + H*", "values": "as above"}, {"step": "C6H6* → CHCHCHCHCHCH*", "rev-vdW-DF2": [-0.45, 0.97, 3.1, 4.8, 6.0], "r²SCAN+rVV10": [-0.64, 0.99, 2.8, 4.6, 5.8], "optB88-vdW": [-0.32, 1.0, 2.7, 4.5, 5.7], "RPBE": [-0.34, 1.0, 2.7, 4.4, 5.7], "bonds_at_the_saddle": "C–C 1.96 Å", "log10_prefactor": 13.3}, {"step": "C6H6* → C6H6(g)", "rev-vdW-DF2": [2.53, 2.53, -10.4, -5.7, -2.4], "r²SCAN+rVV10": [2.95, 2.95, -14.9, -9.3, -5.5], "optB88-vdW": [2.29, 2.29, -7.8, -3.5, -0.6], "RPBE": [0.97, 0.97, 6.2, 8.0, 9.3], "log10_prefactor": 16.6}]}, "the_precursor_alone": {"about": "One dose and purge of the precursor on the clean face at 400 °C, in rev-vdW-DF2's simulation.", "gases_given_off_less_taken_up_per_nm2": {"H2(g)": 7.0, "W(C6H6)2(g)": -1.5, "C6H6(g)": 0.73}, "left_on_each_nm2": {"C2*": 7.0}, "one_of_its_routes": "W(C6H6)2(g) → W(s) + C6H6(g) + 3 H2(g) + 3 C2*", "steps": [{"step": "W(C6H6)2(g) → W(C6H6)2*", "values": "as above"}, {"step": "W(C6H6)2* → W(cyclo[CCHCHCHCHCH])(C6H6)* + H*", "values": "as above"}, {"step": "W(cyclo[CCHCHCHCHCH])(C6H6)* → W(C6H6)* + cyclo[CCHCHCHCHCH]*", "values": "as above"}, {"step": "W(C6H6)* → W* + C6H6*", "values": "as above"}, {"step": "C6H6* → C6H6(g)", "values": "as above"}, {"step": "cyclo[CCHCHCHCHCH]* → CHCHCHCHCCH*", "values": "as above"}, {"step": "CHCHCHCHCCH* → CHCCHCHCCH* + H*", "values": "as above"}, {"step": "CHCCHCHCCH* → CHCCHCHC* + CH*", "values": "as above"}, {"step": "CHCCHCHC* → CCHCHC* + CH*", "values": "as above"}, {"step": "CCHCHC* → CCHCC* + H*", "values": "as above"}, {"step": "CCHCC* → CHC* + C2*", "values": "as above"}, {"step": "CHC* → C2* + H*", "values": "as above"}, {"step": "CH* → C* + H*", "times": "2", "values": "as above"}, {"step": "2 C* → C2*", "values": "as above"}, {"step": "2 H* → H2*", "times": "3", "values": "as above"}, {"step": "H2* → H2(g)", "times": "3", "values": "as above"}, {"step": "W* → W(s)", "values": "as above"}]}, "by_thermodynamics": {"about": "Each reactant's most favourable overall reaction by itself or with the film, whatever its rate, among the calculated solids and this network's gases, by rev-vdW-DF2's free energy at 300 °C.", "W(C6H6)2": {"reaction": "11 W(s) + W(C6H6)2(g) → 12 WC(s) + 6 H2(g)", "electronic energy, and free energy at 200, 300 and 400 °C with each gas at 1 bar, in eV": {"rev-vdW-DF2": [-8.59, -12.39, -12.88, -13.36], "r²SCAN+rVV10": [-8.09, -11.89, -12.38, -12.86], "optB88-vdW": [-8.11, -11.91, -12.4, -12.88], "RPBE": [-4.4, -8.21, -8.69, -9.18]}, "agreement": "The functionals agree on the sign at 300 °C, where they differ by up to 4.19 eV, or 36% of its mean size."}, "HI": {"reaction": "1/2 W(s) + HI(g) → 1/2 WI2(s) + 1/2 H2(g)", "electronic energy, and free energy at 200, 300 and 400 °C with each gas at 1 bar, in eV": {"rev-vdW-DF2": [-0.63, -0.16, -0.07, 0.02], "r²SCAN+rVV10": [-0.69, -0.21, -0.12, -0.03], "optB88-vdW": [-0.75, -0.27, -0.18, -0.09], "RPBE": [-0.26, 0.22, 0.31, 0.4]}, "agreement": "The functionals disagree on the sign at 300 °C, where they differ by up to 0.49 eV, or 288% of its mean size."}, "H2": "none"}, "decomposition_in_the_gas": {"method": "Single points in Gaussian bases in our DFT code, on PBE0-D3(BJ) structures, for the single steps that a search with the learned potential OrbMol-v2 found likeliest. Saddles have transition-state theory's rates, and bonds that break without one a ceiling, from rejoining at every collision. The rates are for 10 Pa of the vapour in 100 Pa of N2, and are forward ones alone, so less is lost where the products rejoin. Surfaces, chains and routes of several steps aren't counted, and can be far faster. Against 5 measured rates of silanes' and aluminium alkyls' eliminations at high pressure, the rates were off by a mean factor of 18.1 in ωB97M-V, 19.8 in PBE0-D3(BJ) and 86.0 in r²SCAN-D4. As free-energy barriers, in ωB97M-V, 8 differences between them of over 0.2 eV (0.68 on average) were 29% off, and 100% had the right sign. So ωB97M-V missed our pass mark (tenfold, with differences under 50% off and 85% right in sign). No transition metal's rate was checked, nor the slowing at low pressure. These rates aren't in the simulation.", "W(C6H6)2": {"fastest_at_400_°C": "W(C6H6)2 → W(C6H6) + C6H6", "log10 of a ceiling on the calculated channels' forward rate per second at 200, 300 and 400 °C": {"ωB97M-V": [-22.9, -15.5, -10.2], "PBE0-D3(BJ)": [-22.8, -15.4, -10.2], "r²SCAN-D4": [-22.5, -15.1, -10.0], "ωB97M(2)": [-27.0, -18.9, -13.1]}}, "HI": {"fastest_at_400_°C": "HI → H + I", "log10 of a ceiling on the calculated channels' forward rate per second at 200, 300 and 400 °C": {"ωB97M-V": [-24.1, -18.8, -15.0], "PBE0-D3(BJ)": [-24.3, -18.9, -15.1], "r²SCAN-D4": [-24.6, -19.2, -15.3], "ωB97M(2)": [-24.9, -19.4, -15.6], "CCSD(T)": [-25.1, -19.6, -15.7]}}, "H2": {"fastest_at_400_°C": "H2 → 2 H", "log10 of a ceiling on the calculated channels' forward rate per second at 200, 300 and 400 °C": {"ωB97M-V": [-39.8, -31.6, -25.8], "PBE0-D3(BJ)": [-38.0, -30.1, -24.5], "r²SCAN-D4": [-39.4, -31.3, -25.6], "ωB97M(2)": [-39.8, -31.6, -25.8], "CCSD(T)": [-40.2, -31.9, -26.1]}}}}, "simulated_growth": {"about": "Simulated every 25 °C. Growth is the metal's atoms a nm² in the last cycle, and counts from 0.15. It's unlimited, as in chemical vapour deposition, if it's over 30 or if a dose of the precursor by itself still deposits over a quarter as much after 200 to 1,900 s of it, on the shared steps, which lack any traps or routes that this cycle's add. That deposit may then still be changing, by tenfold or more. What one reactant deposits otherwise is named at about that share, and etching is a net loss of the metal. Such rates assume an endless supply of gas. Self-limited growth needn't be saturated, since the cycle may clear the residues that stop a reactant by itself. A window is where growth is self-limited, the metal's share of the deposit is within 9 at.% of the film's, the precursor doesn't go on depositing with its residues, and no foreign solid is named. One is named only if it's favoured at the end of every dose (in unlimited growth, of the precursor's), among the elements and the incomplete set of compounds, nearly all binary, that were calculated. The face also has to hold over one atom a nm² of each of its foreign elements, even if only in whole ligands, so a solid may be favoured within a window too. Of several, the one that gains most for each of its atoms is named, though another may be more stable. All four functionals put every checked deposition from a halide, a carbonyl or RuO4 too far uphill, by about half of its enthalpy's mean size, so a lack of growth, or etching, may be false even where they agree.", "doubt": "The precursor's carbon has no sink in the model's main runs, so any that stays shuts the face, and limits the growth by assumption. A lack of deposition by the precursor alone, or a window's upper end, is therefore no sign that it's stable. In the other limit, if its carbon can also become graphite with no barrier, which may be too easy, the precursor alone first goes on depositing at 200 °C in rev-vdW-DF2. Only bare C atoms and chains become graphite, so any other fragments can jam the face, and delay that by over 100 K. ", "rev-vdW-DF2": {"outcomes": {"50 to 650 °C": "no growth of W, with solid WC favoured"}, "°C": [100, 150, 200, 250, 300, 350, 400], "W in a cycle": [0, 0, 0, 0, 0, 0, 0], "W from the precursor alone, with no sink for its carbon": [0, 0, 0, 0, 0, 0, 0], "W from the precursor alone, if its residues can form solids, and its carbon graphite, with no barrier": [0, 0, 3.9, 260, 720, 500, 290], "C left in broken ligands by its first dose": [8.3, 8.3, 8.3, 15, 14, 14, 14], "at_400_°C_where_the_cycles_give_no_growth": {"left_on_each_nm2": {"C2*": 7.0, "I*": 6.9}, "most_limiting_step": "CH2CH* + H* → C2H4*, in the dose and purge of H2. Its barrier on the bare face is 0.96 eV. Made ten times faster both ways, it raises the growth a few cycles later from 0.0013 to 0.0063, the most of 17 tried that pile up no residue. Over the last 20 of 200 more cycles the mean growth is 0.0063 with that haste, and 0.0013 without."}}, "r²SCAN+rVV10": {"outcomes": {"50 to 650 °C": "no growth of W, with solid WC favoured"}, "°C": [100, 150, 200, 250, 300, 350, 400], "W in a cycle": [0, 0, 0, 0, 0, 0, 0], "W from the precursor alone, with no sink for its carbon": [0, 0, 0, 0.021, 0, 0, 0], "W from the precursor alone, if its residues can form solids, and its carbon graphite, with no barrier": [0, 0, 0.024, 1.6, 90, 140, 100], "C left in broken ligands by its first dose": [8.3, 8.3, 8.3, 12, 13, 14, 14], "at_400_°C_where_the_cycles_give_no_growth": {"left_on_each_nm2": {"C2*": 7.0, "I*": 7.0}, "most_limiting_step": "CH2CH* + H* → C2H4*, in the dose and purge of H2. Its barrier on the bare face is 1.08 eV. Made ten times faster both ways, it raises the growth a few cycles later from 0.001 to 0.0022, the most of 21 tried that pile up no residue. Over the last 20 of 200 more cycles the mean growth is 0.0022 with that haste, and 0.001 without."}}, "optB88-vdW": {"outcomes": {"50 to 650 °C": "no growth of W, with solid WC favoured"}, "°C": [100, 150, 200, 250, 300, 350, 400], "W in a cycle": [0, 0, 0, 0, 0, 0, 0], "W from the precursor alone, with no sink for its carbon": [0, 0, 0, 0, 0, 0, 0], "W from the precursor alone, if its residues can form solids, and its carbon graphite, with no barrier": [0, 1.4, 15, 140, 180, 120, 79], "C left in broken ligands by its first dose": [8.3, 14, 14, 14, 13, 13, 13], "at_400_°C_where_the_cycles_give_no_growth": {"left_on_each_nm2": {"C2*": 7.0, "I*": 6.8, "C*": 0.066}, "most_limiting_step": "CH2CH* + H* → C2H4*, in the dose and purge of H2. Its barrier on the bare face is 0.95 eV. Made ten times faster both ways, it raises the growth a few cycles later from 0.00076 to 0.0058, the most of 22 tried that pile up no residue. Over the last 20 of 200 more cycles the mean growth is 0.0058 with that haste, and 0.00076 without."}}, "RPBE": {"outcomes": {"50 to 425 °C": "no growth of W", "450 to 650 °C": "no growth of W, with solid WC favoured"}, "°C": [100, 150, 200, 250, 300, 350, 400], "W in a cycle": [0, 0, 0, 0, 0, 0, 0.0057], "W from the precursor alone, with no sink for its carbon": [0, 0, 0, 0, 0, 0, 0.0057], "W from the precursor alone, if its residues can form solids, and its carbon graphite, with no barrier": [0, 0, 0, 0, 0, 0, 0.0057], "still_changing_in_the_last_cycle": "500 °C", "C left in broken ligands by its first dose": [0, 0, 0, 0.0078, 0.019, 0.04, 0.078], "at_400_°C_where_the_cycles_give_no_growth": {"left_on_each_nm2": {"I*": 5.0, "C2*": 2.1, "C*": 0.32}, "most_limiting_step": "The face is still slowly filling with C, of which the doses remove less than they bring."}}, "rev-vdW-DF2, if every adsorbate crowds every other": {"50 to 650 °C": "no growth of W, with solid WC favoured"}, "rev-vdW-DF2, if a metal atom can join or leave the film with one halogen, as at a kink": {"50 to 650 °C": "no growth of W, with solid WC favoured"}}, "one_simulated_cycle": {"about": "Cycle 6 of rev-vdW-DF2's simulation at 400 °C, on each nm². Only the largest amounts are given.", "doses": [{"dose": "W(C6H6)2", "gases_given_off_less_taken_up": {}, "left_after_its_purge": {"C2*": 7.0, "I*": 6.9}}, {"dose": "HI", "gases_given_off_less_taken_up": {"HI(g)": -150, "H2(g)": 76, "I2(g)": 76, "I(g)": 0.89}, "left_after_its_purge": {"I*": 7.0, "C2*": 7.0}}, {"dose": "H2", "gases_given_off_less_taken_up": {"HI(g)": 0.14, "H2(g)": -0.079, "I(g)": 0.006}, "left_after_its_purge": {"C2*": 7.0, "I*": 6.9}}]}, "simulated_window_up_to_400_°C": {"rev-vdW-DF2": "none", "r²SCAN+rVV10": "none", "optB88-vdW": "none", "RPBE": "none", "agreement": "No functional has one.", "rev-vdW-DF2, if every adsorbate crowds every other": "none", "rev-vdW-DF2, if a metal atom can join or leave the film with one halogen, as at a kink": "none"}}